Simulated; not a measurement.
{"material": "amorphous Y₀.₇Hf₀.₃O₁N₀.₄₃ on 4H-SiC", "family": "amorphous insulators on GaN and silicon carbide", "design": {"channel": "4H-SiC", "host": "Y", "guest": "Hf", "share": 0.3, "nitrogen": 0.3}, "what": "one cell of amorphous Y₀.₇Hf₀.₃O₁N₀.₄₃", "formula": "Hf12Y28N18O39", "method": "Quenched from the melt with the learned potential PET-MAD, which also gave the vibrations, and relaxed with its cell in r²SCAN (our DFT code). The gap with vibrations is from one snapshot, so its difference from the gap at rest is noisy. A gap is at Γ. It passes over one filled level for every 20 anions, and up to as many empty ones that are spread over fewer than ten atoms. The optical permittivity is from r²SCAN in VASP.", "check_against_measurements": {"summary": "Barriers for holes were compared with 18 photoemission values from three groups, mostly of simple oxides on GaN. A change of insulator within one group's values was 0.63 eV off, against 1.03 eV for predicting no change, but among the metal oxides alone it was hardly better than predicting no change. Barriers for electrons failed the same check (1.6 eV off, no better than no change), and oxynitrides, the interface's own dipole and the other properties are unchecked.", "properties": {"barrier for holes": {"bar": "missed, with an error in a change of 0.63 eV, where 0.5 was allowed and predicting no change gives 1.03", "least_change_taken_as_resolved": "0.65 eV"}}, "failed": {"barrier for electrons": "an error in a change of 1.63 eV, against a bar of 0.50 and 1.60 for predicting no change"}}, "known_limit": "Against 12 measured cases on GaN and SiC, ten of this method's conduction edges were within about 0.8 eV, as often high as low. MgO's was about 3 eV too low, and that of an oxide of Al and Ti 1.5 eV too high. So a change in the barrier for electrons between insulators was no better than predicting none.", "caveats": ["By our own rule, a cell is partly crystallised if its cations' strongest Bragg peak is over half a perfect crystal's. Glassy ones have 0.15 to 0.4 of it, and some lie between.", "The hybrid's gaps of these glasses can miss those of real films by about 2 eV either way. Silica's is 9.9 eV against a measured 8.9 (Afanas'ev and Stesmans, 2000), and MgO's barriers on GaN are 2.3 eV for holes and 0.1 for electrons, against a measured 1.2 and 2.8 (Supardan and colleagues, 2019)."], "quench_ps": 13.8, "partly_crystallised": false, "density_g_cm3": 5.998, "optical_permittivity_zz": 4.46, "gap_ev": {"r2scan": 2.845, "hse06": 3.624, "dielectric_dependent_pbe0": 4.156, "dielectric_dependent_pbe0_with_vibrations": 4.118}, "cations": {"Hf": {"anions_around": 5.417, "median_bond_angstrom": 2.114}, "Y": {"anions_around": 5.75, "median_bond_angstrom": 2.302}}, "largest_force_left_ev_angstrom": 0.044, "structure_from_learned_potential": {"lattice_angstrom": [[11.496, 0.0, 0.0], [0.0, 11.496, 0.0], [0.0, 0.0, 11.496]], "sites_fractional": [["O", 0.0653, 0.0226, 0.7035], ["Y", 0.6449, 0.7335, 0.0389], ["N", 0.8386, 0.6819, 0.0655], ["O", 0.0545, 0.551, 0.0815], ["Y", 0.6742, 0.3082, 0.3763], ["Y", 0.2783, 0.427, 0.6754], ["N", 0.5392, 0.3939, 0.4974], ["Y", 0.8562, 0.5856, 0.4432], ["O", 0.4614, 0.8016, 0.0444], ["N", 0.3026, 0.4184, 0.3143], ["Hf", 0.7603, 0.3239, 0.8983], ["O", 0.3303, 0.1732, 0.3103], ["Y", 0.0707, 0.0222, 0.0911], ["O", 0.5433, 0.1648, 0.4518], ["N", 0.8693, 0.0083, 0.5237], ["Hf", 0.5022, 0.4733, 0.8459], ["Hf", 0.8705, 0.8361, 0.9168], ["Y", 0.0041, 0.8625, 0.5079], ["N", 0.7993, 0.4449, 0.3166], ["Y", 0.1716, 0.146, 0.595], ["O", 0.8706, 0.4558, 0.829], ["O", 0.2407, 0.7383, 0.9344], ["Y", 0.4393, 0.9946, 0.0295], ["Hf", 0.674, 0.044, 0.8365], ["N", 0.68, 0.171, 0.9665], ["O", 0.1417, 0.1853, 0.0424], ["O", 0.3533, 0.9504, 0.4922], ["O", 0.7394, 0.9036, 0.0263], ["N", 0.9327, 0.536, 0.6141], ["Y", 0.9614, 0.4098, 0.2196], ["Y", 0.4306, 0.9968, 0.6808], ["N", 0.5556, 0.3445, 0.2259], ["Hf", 0.555, 0.2418, 0.0731], ["N", 0.8144, 0.9415, 0.7883], ["N", 0.8411, 0.2142, 0.7746], ["N", 0.4074, 0.3378, 0.7945], ["O", 0.2858, 0.0807, 0.7587], ["O", 0.6192, 0.9156, 0.3338], ["O", 0.2795, 0.3886, 0.0582], ["Y", 0.2162, 0.271, 0.1984], ["Y", 0.2639, 0.2283, 0.8945], ["Hf", 0.9559, 0.123, 0.3889], ["Hf", 0.901, 0.0674, 0.6884], ["N", 0.2994, 0.6534, 0.1931], ["O", 0.1482, 0.2888, 0.731], ["N", 0.1675, 0.777, 0.4238], ["Y", 0.6855, 0.0239, 0.4922], ["O", 0.1297, 0.5115, 0.8134], ["Y", 0.7405, 0.0103, 0.1947], ["Y", 0.2851, 0.7465, 0.5769], ["N", 0.6088, 0.0864, 0.6751], ["O", 0.1023, 0.787, 0.6698], ["O", 0.3219, 0.2735, 0.5554], ["O", 0.7675, 0.139, 0.3518], ["O", 0.653, 0.4105, 0.7601], ["O", 0.6303, 0.6607, 0.8671], ["O", 0.5624, 0.0821, 0.1623], ["Y", 0.2177, 0.55, 0.9789], ["Hf", 0.2251, 0.9217, 0.3588], ["O", 0.4063, 0.1823, 0.0141], ["N", 0.0997, 0.0256, 0.4261], ["O", 0.3388, 0.8413, 0.7314], ["Hf", 0.0558, 0.6207, 0.7001], ["O", 0.9269, 0.0329, 0.2182], ["O", 0.706, 0.6336, 0.5592], ["Y", 0.5414, 0.2747, 0.6539], ["O", 0.601, 0.4006, 0.9911], ["Hf", 0.918, 0.5502, 0.9765], ["Y", 0.1765, 0.9114, 0.8212], ["O", 0.9209, 0.6836, 0.828], ["Y", 0.6967, 0.4795, 0.1563], ["O", 0.0398, 0.2524, 0.2881], ["O", 0.4095, 0.6754, 0.4405], ["O", 0.1913, 0.5754, 0.5812], ["Y", 0.4653, 0.0453, 0.3246], ["N", 0.3598, 0.9107, 0.2278], ["Y", 0.4315, 0.7325, 0.8563], ["N", 0.8453, 0.4046, 0.0503], ["Y", 0.9877, 0.7195, 0.2167], ["O", 0.9902, 0.2155, 0.5499], ["O", 0.4144, 0.5658, 0.9686], ["O", 0.2538, 0.9648, 0.9963], ["O", 0.0173, 0.9108, 0.9487], ["Y", 0.2141, 0.5851, 0.3635], ["Y", 0.968, 0.347, 0.6945], ["Y", 0.765, 0.5862, 0.7316], ["Hf", 0.2727, 0.8024, 0.1039], ["O", 0.0282, 0.5614, 0.3187], ["Hf", 0.4048, 0.3101, 0.4047], ["O", 0.5754, 0.6271, 0.1871], ["O", 0.5234, 0.9481, 0.858], ["O", 0.9014, 0.7609, 0.3774], ["Y", 0.5301, 0.5749, 0.5472], ["Y", 0.4134, 0.4912, 0.161], ["O", 0.1231, 0.859, 0.1868], ["Y", 0.4746, 0.7588, 0.2843], ["N", 0.428, 0.5826, 0.7146]]}, "structure_after_r2scan": {"lattice_angstrom": [[11.65, -0.124, 0.076], [-0.124, 11.753, -0.302], [0.076, -0.302, 11.145]], "sites_fractional": [["O", 0.0709, 0.0138, 0.69], ["Y", 0.6457, 0.7323, 0.0427], ["N", 0.8307, 0.6796, 0.0792], ["O", 0.0477, 0.5618, 0.0774], ["Y", 0.6798, 0.3103, 0.3834], ["Y", 0.2842, 0.4232, 0.6644], ["N", 0.5429, 0.3959, 0.5045], ["Y", 0.8573, 0.5893, 0.4438], ["O", 0.4619, 0.7992, 0.047], ["N", 0.3068, 0.4257, 0.3185], ["Hf", 0.7669, 0.3205, 0.8893], ["O", 0.3416, 0.1823, 0.2933], ["Y", 0.0778, 0.0146, 0.1027], ["O", 0.5564, 0.1669, 0.4573], ["N", 0.8749, 0.017, 0.5215], ["Hf", 0.5026, 0.4731, 0.8466], ["Hf", 0.8681, 0.8431, 0.9087], ["Y", 0.0081, 0.8695, 0.5186], ["N", 0.7975, 0.4455, 0.3181], ["Y", 0.1859, 0.1412, 0.5875], ["O", 0.869, 0.4566, 0.8246], ["O", 0.2397, 0.7275, 0.9291], ["Y", 0.4321, 0.993, 0.0377], ["Hf", 0.6708, 0.0385, 0.8399], ["N", 0.6783, 0.1789, 0.9618], ["O", 0.1491, 0.1712, 0.0433], ["O", 0.3467, 0.9737, 0.4953], ["O", 0.7369, 0.9022, 0.0208], ["N", 0.9329, 0.5325, 0.6097], ["Y", 0.9547, 0.4072, 0.2165], ["Y", 0.4304, 0.9936, 0.6856], ["N", 0.5513, 0.343, 0.2401], ["Hf", 0.5504, 0.2412, 0.0739], ["N", 0.8193, 0.9497, 0.7856], ["N", 0.8664, 0.2226, 0.7782], ["N", 0.4023, 0.3432, 0.7928], ["O", 0.2866, 0.0791, 0.7595], ["O", 0.6168, 0.925, 0.3315], ["O", 0.2659, 0.3871, 0.0547], ["Y", 0.2116, 0.2724, 0.2007], ["Y", 0.2658, 0.2331, 0.8942], ["Hf", 0.9588, 0.1229, 0.3889], ["Hf", 0.9125, 0.072, 0.6925], ["N", 0.2972, 0.6499, 0.189], ["O", 0.1608, 0.2863, 0.7294], ["N", 0.1673, 0.7779, 0.4313], ["Y", 0.6913, 0.031, 0.4935], ["O", 0.1157, 0.5052, 0.8084], ["Y", 0.7373, 0.0188, 0.1924], ["Y", 0.2809, 0.7367, 0.5815], ["N", 0.6085, 0.084, 0.6805], ["O", 0.1001, 0.782, 0.6784], ["O", 0.3361, 0.2679, 0.5474], ["O", 0.7742, 0.1462, 0.3528], ["O", 0.652, 0.3981, 0.768], ["O", 0.6289, 0.6493, 0.8689], ["O", 0.5606, 0.0875, 0.1632], ["Y", 0.2117, 0.5452, 0.9762], ["Hf", 0.2255, 0.9168, 0.361], ["O", 0.4081, 0.1764, 0.0074], ["N", 0.1029, 0.0269, 0.4112], ["O", 0.3405, 0.8404, 0.7338], ["Hf", 0.0526, 0.6177, 0.7004], ["O", 0.9233, 0.0253, 0.2156], ["O", 0.7053, 0.6296, 0.5619], ["Y", 0.5282, 0.2669, 0.6459], ["O", 0.5697, 0.4076, 0.0104], ["Hf", 0.9102, 0.5555, 0.9777], ["Y", 0.1755, 0.9123, 0.8199], ["O", 0.9112, 0.6847, 0.828], ["Y", 0.6908, 0.4826, 0.1633], ["O", 0.0345, 0.2551, 0.2826], ["O", 0.4144, 0.688, 0.4441], ["O", 0.1899, 0.5709, 0.58], ["Y", 0.4607, 0.0515, 0.3343], ["N", 0.3604, 0.9109, 0.2295], ["Y", 0.4282, 0.7265, 0.855], ["N", 0.8368, 0.4115, 0.0491], ["Y", 0.9857, 0.7199, 0.2196], ["O", 0.0081, 0.216, 0.5479], ["O", 0.4053, 0.5659, 0.9656], ["O", 0.253, 0.9513, 0.0003], ["O", 0.0156, 0.9112, 0.9482], ["Y", 0.2068, 0.5859, 0.3583], ["Y", 0.9863, 0.3502, 0.6957], ["Y", 0.7623, 0.5733, 0.7309], ["Hf", 0.2727, 0.7947, 0.1018], ["O", 0.0242, 0.5615, 0.3162], ["Hf", 0.417, 0.3209, 0.3867], ["O", 0.5709, 0.6279, 0.1899], ["O", 0.5241, 0.9458, 0.8624], ["O", 0.9061, 0.7615, 0.3907], ["Y", 0.5302, 0.5779, 0.5386], ["Y", 0.4133, 0.4926, 0.1511], ["O", 0.1254, 0.8508, 0.1887], ["Y", 0.4729, 0.7652, 0.2825], ["N", 0.4294, 0.579, 0.7106]]}, "run_times": ["r²SCAN and HSE06 on the channel's crystal in our DFT code (8 atoms): 8 s on 16 vCPUs (Intel Xeon).", "melt, quench and vibrations of the glass with PET-MAD, 6 runs (97 atoms): 1,109 to 1,842 s each on 4 vCPUs (AMD EPYC).", "r²SCAN relaxation of the glass in our DFT code, 6 runs (97 atoms): 119 to 697 s each on 16 vCPUs (AMD EPYC, Intel Xeon).", "levels of the glass in our DFT code, once with HSE06 and twice with dielectric-dependent PBE0, 6 runs (97 atoms): 278 to 493 s each on 16 vCPUs (AMD EPYC, Intel Xeon).", "melt and quench of the insulator on the channel with PET-MAD, 10 runs (276 atoms): 1,181 to 1,949 s each on 16 vCPUs (AMD EPYC).", "r²SCAN relaxation of the stack in our DFT code, 10 runs (372 atoms): 397 to 1,478 s each on 16 vCPUs (AMD EPYC, Intel Xeon)."]}